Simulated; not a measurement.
{"formula": "CdTe", "space_group": "R-3m", "property": "band gap", "method": {"name": "HSE06, without phonons or spin–orbit coupling, but for the values that name the coupling", "program": "dft", "known_error": "In our tests on 150 semiconductors to which it gave 1 to 4 eV, HSE06 missed the measured gap by 0.3 eV on average, and was up to about 1 eV too narrow in ionic ones."}, "notes": ["The change that spin–orbit coupling makes to the gap is from HSE06 made self-consistent with it.", "In our tests on 16 gaps under 4 eV, HSE06 with the coupling was 0.2 eV narrower than measured on average, and it can be 1 eV narrower in an ionic crystal.", "Coordinates of k are in the reciprocal axes of the conventional cell."], "values": {"band_gap_eV": 1.69, "gap_type": "indirect", "valence_top_at": "Γ", "conduction_bottom_at": "zone-boundary point k = (0, 0, 1.5)", "least_direct_gap_eV": 1.78, "least_direct_gap_at": "zone-boundary point k = (0, 0, 1.5)", "band_gap_with_spin_orbit_eV": 1.47, "gap_type_with_spin_orbit": "indirect, but nearly direct", "least_direct_gap_with_spin_orbit_eV": 1.48}, "measured": ["Measured on CdTe (F-43m): band gap 1.51 eV (single crystal, 300 K, optical absorption).", "Measured on CdTe (zinc blende, F-43m): band gap 1.5 eV.", "Measured on CdTe (F-43m): band gap 1.5 eV (bulk).", "Measured on CdTe (F-43m): band gap 1.56 eV (0 K).", "Measured on CdTe (F-43m): band gap 1.45 eV (bulk).", "Measured on CdTe (F-43m): band gap 1.5 eV (single crystal, 300 K, photoacoustic absorption edge)."], "structure": {"cell": {"a": 4.608, "c": 24.044}, "sites": [["Cd", "6c", 0, 0, 0.2091], ["Te", "6c", 0, 0, 0.084]], "relaxed_in": "r²SCAN+rVV10", "starting_structure": "a calculated one from the Alexandria database"}, "ground_state": {"method": "r²SCAN+rVV10", "program": "dft", "energy_above_hull_meV_per_atom": 118, "band_gap_eV": 1.28, "band_gap_with_spin_orbit_eV": 1.09, "magnetic_order": "none"}, "notes_on_the_results": {"notes": ["The remaining notes are on the crystal's structure and ground state.", "The crystal lies 118 meV per atom above another structure of this formula, a measured one (COD 9008840) in space group F-43m."]}, "run_times": {"this_property": ["HSE06 single point with band energies (4 atoms, 108 k-points, bands at 1 k-point): 15 s on 16 vCPUs (Intel Xeon).", "HSE06 single point (4 atoms, 32 k-points): 7 s on 16 vCPUs (Intel Xeon).", "HSE06+SOC single point (4 atoms, 32 k-points): 25 s on 16 vCPUs (Intel Xeon).", "Together these used 13 vCPU-minutes."]}}